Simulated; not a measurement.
{"formula": "YMn4Si2", "space_group": "P4_2/mnm", "property": "relaxed structure and formation energy", "method": {"name": "r²SCAN", "program": "dft", "known_error": "On magnetic metals in our tests, it missed measured formation enthalpies by 0.08 eV per atom and volumes by 2% on average. Its competing phases and elements may have used any of our builds. Put on one zero, their energies agreed within 0.13 meV per atom in nine of ten, but about one magnetic run in fifty ended in another state."}, "notes": ["The hull is built from a list of measured and predicted phases of these elements, in the same method. Most of those were relaxed by a learned potential and then loosely by DFT, which in a few left the potential's cell as it was.", "In our tests the cohesive energies of 22 transition metals missed by 0.4 eV per atom on average, and a compound carries its elements' errors in proportion.", "The states at the Fermi level are averaged over about 0.1 eV.", "The formation energy is relative to hcp Y (ferromagnetic in r²SCAN, unlike the real metal; the moments lower that metal by about 40 meV per Y atom), antiferromagnetic δ-Mn (lower in r²SCAN than its usual form) and diamond Si.", "r²SCAN can give a metal moments that are too large, or that the real one lacks, and can choose the wrong order.", "r²SCAN's large moments on Mn made several metals' volumes over 5% too large in our tests."], "structure": {"cell": {"a": 7.607, "c": 3.874}, "sites": [["Y", "2a", 0, 0, 0], ["Mn", "8i", 0.1547, 0.588, 0], ["Si", "4f", 0.2873, 0.2873, 0]], "relaxed_in": "r²SCAN", "before_relaxation": {"source": "a guess, made by putting other elements into another crystal's structure, and relaxing or resizing it with learned potentials", "space_group": "P4_2/mnm", "cell": {"a": 7.588, "c": 3.973}, "sites": [["Y", "2a", 0, 0, 0], ["Mn", "8i", 0.1503, 0.5925, 0], ["Si", "4f", 0.2839, 0.2839, 0]]}}, "values": {"formation_energy_eV_per_atom": -0.482, "energy_above_hull_meV_per_atom": 0, "cohesive_energy_eV_per_atom": 4.25, "band_gap_eV": 0.0, "states_at_fermi_level_per_eV_per_atom": 0.49, "unenhanced_sommerfeld_coefficient_mJ_per_K2_per_mol_of_atoms": 1.16, "density_g_per_cm3": 5.41, "volume_Å3_per_atom": 16.01, "magnetic_order": "antiferromagnetic", "kind_of_order_is_decided_in_this_method": true, "net_moment_μB_per_formula_unit": 0.0, "dimensions_of_bonding": 3, "is_polar": false, "nearest_neighbours_Å": {"Mn–Si": 2.5, "Y–Si": 3.0}, "neighbours": {"Y": "6 Si (4 at 3.00 and 2 at 3.09 Å) and 12 Mn (8 at 3.33 and 4 at 3.35 Å)", "Mn": "3 Si at 2.50 Å, 6 Mn (1 at 2.71, 4 at 2.72 and 1 at 2.77 Å) and 3 Y (2 at 3.33 and 1 at 3.35 Å)", "Si": "6 Mn at 2.50 Å and 3 Y (2 at 3.00 and 1 at 3.09 Å)"}, "shortest_distances_of_other_pairs_Å": {"Y–Y": 3.87, "Si–Si": 3.87}, "lowest_mixture_of_other_formulas": [{"formula": "YMn2Si2", "space_group": "I4/mmm", "share_of_atoms": 0.714, "formation_energy_eV_per_atom": -0.631, "structure_is_from": "the Materials Project"}, {"formula": "Mn", "share_of_atoms": 0.286}], "energy_above_that_mixture_meV_per_atom": -31}, "notes_on_the_results": {"notes": ["DFT reaches this structure both by itself and after a learned potential has taken the relaxation's first steps. No distortion of lower symmetry was looked for, except any that an order of spins or orbitals brings, so the crystal may be unstable against one.", "Another structure of this formula, one from Alexandria in space group Cmmm, lies 54 meV per atom above the crystal.", "The relaxed crystal is itself among the listed phases, one built by analogy with a form of YRe₄Si₂."]}, "run_times": {"relaxation_and_ground_state": ["The learned potential PET-OMat, first guess at the structure, which DFT may not use (14 atoms): 10 s on 4 vCPUs (AMD EPYC).", "r²SCAN single point, 3 runs (14 atoms, spin-polarised): from 18 s (48 k-points) to 38 s (192 k-points, light settings) on 4 vCPUs (Intel Xeon), summing to 74 s.", "r²SCAN single point, 38 runs (spin-polarised): from 8 s to 43 s (both of those: 28 atoms, 96 k-points, light settings) on 16 vCPUs, summing to 13 min.", "r²SCAN relaxation, 6 runs (spin-polarised): from 12 s (14 atoms, 72 k-points, 5 steps) to 1.9 min (28 atoms, 96 k-points, 8 steps) on 16 vCPUs (Intel Xeon), summing to 4.2 min.", "r²SCAN single point with band energies (14 atoms, 400 k-points, bands at 172 k-points, spin-polarised): 33 s on 16 vCPUs (Intel Xeon).", "Together these used 4.7 vCPU-hours."]}}